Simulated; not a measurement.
{"formula": "La3Zn2Si3", "space_group": "Cmcm", "property": "orbital make-up of the electronic states", "method": {"name": "r²SCAN, with Löwdin's projections of the states", "program": "our DFT code", "known_error": "In our tests on 61 crystals, our DFT code and VASP agreed within 0.05 eV on a centre and 1 point on a share nine times in ten, but another choice of orbitals often changes a share by 10 to 60% of itself, and typically moves a centre by 0.1 eV, or by 0.3 for an early metal's d and 0.7 for a metal's p."}, "notes": ["Our DFT code projects the states on free atoms' orbitals, made orthogonal by Löwdin's method, and our own script averages over energy, so counts and shares are approximate.", "A shell's centre is the mean energy of the middle 80% of its filled states, over all its element's atoms, and its marks are the means around their 10% and 90% points. Its count includes its share of the bonds, so a formally empty shell has one too.", "In our tests against measurement (in arXiv:1505.05245 and arXiv:2007.11150), r²SCAN put the d states of Zn and Cd 1.6 to 3.2 eV too high.", "Energies are from the Fermi level, and states are counted down to −12 eV, or −17 for La 5d, Zn 3d and Si 3p. A shell may have gaps between its marks, so its centre is a mean and needn't be a level. Weight in a distant band can pull a mark far out, and the centre too.", "Densities of states are of both spins, and are converged to about 5%, except beside narrow peaks and in dips. Those at the Fermi level are averaged over about 0.1 eV, so beside a steep edge they take in its tail.", "The rest of the states lies in shells that aren't named, such as most elements' outer s, or in no orbital, as between the atoms. Most metals' empty p shells aren't projected on, so their neighbours' counts and shares take in part of that weight.", "The d shell of La is wide enough to take in part of the neighbours' states, so its weight in the filled states and at the Fermi level can be too high.", "The f shell of La is empty in the free atom, so its count is mixed in from other states, and its weight in the filled states and at the Fermi level depends much on the projection."], "structure": {"cell": {"a": 4.231, "b": 11.308, "c": 15.64}, "sites": [["La", "4c", 0, 0.0457, 0.25], ["La", "8f", 0, 0.3494, 0.0942], ["Zn", "8f", 0, 0.3613, 0.6167], ["Si", "4c", 0, 0.7647, 0.25], ["Si", "8f", 0, 0.0711, 0.0546]], "relaxed_in": "r²SCAN", "starting_structure": "a calculated one from the Alexandria database"}, "values": {"filled_shells": {"La 5d": {"electrons_per_atom": 2.4, "centre_eV": -1.92, "lower_mark_eV": -6.8, "upper_mark_eV": -0.2}, "La 4f": {"electrons_per_atom": 0.1, "centre_eV": -1.66, "lower_mark_eV": -5.5, "upper_mark_eV": -0.2}, "Zn 3d": {"electrons_per_atom": 9.9, "centre_eV": -7.58, "lower_mark_eV": -8.0, "upper_mark_eV": -7.2}, "Si 3p": {"electrons_per_atom": 3.2, "centre_eV": -2.49, "lower_mark_eV": -5.9, "upper_mark_eV": -0.9}}, "states_at_the_fermi_level_per_eV_per_atom": 0.69, "mean_states_per_eV_per_atom_in_ranges_from_the_fermi_level": {"−1.5 to 0 eV": 0.58, "−0.3 to 0 eV": 0.78, "0 to 0.3 eV": 0.47, "0 to 1.5 eV": 0.52}, "shares_at_the_fermi_level_percent": {"La 5d": 63, "Si 3p": 16, "La 4f": 5, "Zn 3d": 1, "the rest": 15}, "states_at_the_fermi_level_per_eV_per_atom_of_its_element": {"La 5d": 1.15, "La 4f": 0.1, "Zn 3d": 0.019, "Si 3p": 0.3}}, "ground_state": {"method": "r²SCAN", "program": "our DFT code", "energy_above_hull_meV_per_atom": 75, "magnetic_order": "none"}, "notes_on_the_results": {"notes": ["Within 1.5 eV of the Fermi level the density of states, per eV and atom and averaged over about 0.1 eV, is highest (0.85) at the upper end of that range. Within 1.5 eV of the Fermi level it is lowest (0.27) at −0.75 eV."]}, "run_times": {"this_property": ["Our DFT code, r²SCAN single point with density of states (16 atoms, 243 k-points, 1,445-point k-mesh for the density of states): 59 s on 16 vCPUs (AMD EPYC)."]}}